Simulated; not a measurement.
{"formula": "La5FeAu2", "space_group": "Pbam", "property": "altermagnetism and spin splitting", "method": {"name": "r²SCAN", "program": "dft", "known_error": "Its classing of a given order agreed with a second analysis for all 137 antiferromagnets in our tests, so it is as sure as the calculated order and structure."}, "notes": ["The values leave out spin–orbit coupling.", "The remaining notes are on the crystal's structure and ground state.", "r²SCAN puts the magnetic metals Cr, Fe and Co too low in energy beside many of their compounds, so one that has been made can seem unstable, most of all where that element is among its competing phases.", "r²SCAN can give a metal moments that are too large, or that the real one lacks, and can choose the wrong order."], "caution": "The crystal's structure or ground state is in some doubt; see the notes after the results.", "values": {"is_altermagnet": false, "largest_spin_moment_within_a_sphere_μB": 0.85, "best_other_order_less_best_altermagnet_meV_per_magnetic_atom": -12}, "structure": {"cell": {"a": 8.217, "b": 11.556, "c": 4.819}, "sites": [["La", "2a", 0, 0, 0], ["La", "4g", 0.1327, 0.3104, 0], ["La", "4h", 0.1843, 0.5795, 0.5], ["Fe", "2c", 0, 0.5, 0], ["Au", "4h", 0.0791, 0.8387, 0.5]], "relaxed_in": "r²SCAN", "starting_structure": "a calculated one from the Alexandria database"}, "ground_state": {"method": "r²SCAN", "program": "dft", "energy_above_hull_meV_per_atom": 81, "magnetic_order": "antiferromagnetic"}, "notes_on_the_results": {"notes": ["In the calculated order, spins are parallel out to 4.82 Å, and opposed in half of the Fe–Fe pairs at 7.09 Å and in all at 8.22 Å. The real crystal's pattern can be another.", "It isn't an altermagnet, since a translation takes one spin's atoms to the other's, which makes the two spins' bands the same at every k-point. Of the orders that were searched, the best altermagnet lies 12 meV per Fe higher. That compares the best order of each sort on the structure and k-points of the search's rougher runs, and so leaves out what each gains by relaxing.", "The remaining notes are on the crystal's structure and ground state.", "The crystal's relaxation moved far from the starting structure."]}}